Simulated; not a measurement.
{"formula": "CoNi2Sn4", "space_group": "C2/m", "property": "orbital make-up of the electronic states", "method": {"name": "r²SCAN, with Löwdin's projections of the states", "program": "our DFT code", "known_error": "In our tests on 61 crystals, our DFT code and VASP agreed within 0.05 eV on a centre and 1 point on a share nine times in ten, but another choice of orbitals often changes a share by 10 to 60% of itself, and typically moves a centre by 0.1 eV, or by 0.3 for an early metal's d and 0.7 for a metal's p."}, "notes": ["Our DFT code projects the states on free atoms' orbitals, made orthogonal by Löwdin's method, and our own script averages over energy, so counts and shares are approximate.", "A shell's centre is the mean energy of the middle 80% of its filled states, over all its element's atoms, and its marks are the means around their 10% and 90% points. Its count includes its share of the bonds, so a formally empty shell has one too.", "Energies are from the Fermi level, and states are counted down to −12 eV, or −17 for Sn 5s and Sn 5p. A shell may have gaps between its marks, so its centre is a mean and needn't be a level. Weight in a distant band can pull a mark far out, and the centre too.", "Densities of states are of both spins, and are converged to about 5%, except beside narrow peaks and in dips. Those at the Fermi level are averaged over about 0.1 eV, so beside a steep edge they take in its tail.", "The rest of the states lies in shells that aren't named, such as most elements' outer s, or in no orbital, as between the atoms. Most metals' empty p shells aren't projected on, so their neighbours' counts and shares take in part of that weight.", "These states are calculated without spin–orbit coupling, which would split Sn 5p.", "The remaining notes are on the crystal's structure and ground state.", "r²SCAN puts the magnetic metals Cr, Fe and Co too low in energy beside many of their compounds, so one that has been made can seem unstable, most of all where that element is among its competing phases. r²SCAN puts grey tin, the reference for Sn, about 0.1 eV per atom too far below white tin, the metal (against the real difference in Mehl et al., arXiv:2010.07168). So a metal's formation energy can be about 0.1 eV too high for each Sn atom, as our fit to measured intermetallics also finds, with a wide scatter. That changes its energy above the hull only where elemental Sn is a competing phase."], "values": {"filled_shells": {"Co 3d": {"electrons_per_atom": 8.1, "centre_eV": -1.39, "lower_mark_eV": -3.0, "upper_mark_eV": -0.5}, "Ni 3d": {"electrons_per_atom": 8.9, "centre_eV": -1.97, "lower_mark_eV": -3.4, "upper_mark_eV": -0.8}, "Sn 5s": {"electrons_per_atom": 1.5, "centre_eV": -7.44, "lower_mark_eV": -10.4, "upper_mark_eV": -2.9}, "Sn 5p": {"electrons_per_atom": 2.7, "centre_eV": -3.59, "lower_mark_eV": -8.2, "upper_mark_eV": -0.8}}, "states_at_the_fermi_level_per_eV_per_atom": 0.5, "mean_states_per_eV_per_atom_in_ranges_from_the_fermi_level": {"−1.5 to 0 eV": 1.21, "−0.3 to 0 eV": 0.58, "0 to 0.3 eV": 0.48, "0 to 1.5 eV": 0.36}, "shares_at_the_fermi_level_percent": {"Sn 5p": 37, "Ni 3d": 26, "Co 3d": 25, "Sn 5s": 6, "the rest": 5}, "states_at_the_fermi_level_per_eV_per_atom_of_its_element": {"Co 3d": 0.87, "Ni 3d": 0.46, "Sn 5s": 0.051, "Sn 5p": 0.33}}, "structure": {"cell": {"a": 12.203, "b": 4.018, "c": 5.218, "beta": 105.18}, "sites": [["Co", "2a", 0, 0, 0], ["Ni", "4i", 0.2165, 0, 0.3359], ["Sn", "4i", 0.1689, 0, 0.8108], ["Sn", "4i", 0.4272, 0, 0.6944]], "relaxed_in": "r²SCAN", "starting_structure": "a calculated one from the Alexandria database"}, "ground_state": {"method": "r²SCAN", "program": "our DFT code", "energy_above_hull_meV_per_atom": 47, "magnetic_order": "none"}, "notes_on_the_results": {"notes": ["Within 1.5 eV of the Fermi level the density of states, per eV and atom and averaged over about 0.1 eV, is highest (1.81) at −1.15 eV. Within 1.5 eV of the Fermi level it is lowest (0.25) at +0.60 eV."]}, "run_times": {"this_property": ["Our DFT code, r²SCAN single point with density of states (7 atoms, 567 k-points, 3,757-point k-mesh for the density of states): 42 s on 16 vCPUs (AMD EPYC)."]}}